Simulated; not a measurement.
{"formula": "SnMoO2", "space_group": "P2/c", "property": "lattice thermal conductivity", "of": {"temperature_K": 300}, "method": {"name": "the phonons' Boltzmann equation with three-phonon, four-phonon and isotope scattering but none by electrons or spins, and wave-like tunnelling between branches, on forces from r²SCAN+U+rVV10", "program": "Our DFT code, phono3py 4.13 and FourPhonon 1.3, with our own scripts for the force constants", "known_error": "In our test on six metals, against the lattice's part in published calculations that have the electrons' scattering, three came within 15% and three were about 2 to 4 times too high, and four carbides and nitrides that we checked for their high values were 4 to 9 times too high."}, "notes": ["The crystal is taken as perfectly ordered, and any mixing of its elements on one kind of site, as in a solid solution, would usually lower the conductivity, and greatly if their masses differ widely.", "The conductivity is a mean over directions, for the perfect lattice as it is at 0 K, whether or not that survives to this temperature.", "The force constants were fitted to the forces in 86 randomly displaced supercells, without the long-range forces of Born charges, which need a gap.", "The forces are those of the antiferromagnetic state that was calculated, at 0 K. Heat that the spins carry is left out, and so is their scattering of phonons. That scattering would lower the lattice's part, above all where the spins are disordered.", "The strongest bonds set the cubic forces' share, which says little of a loosely held atom.", "The carriers' medians are weighted by the heat that each mode carries, and that of the free path needn't be the product of the other two. These medians follow whichever modes still carry the heat, so more scattering can raise them.", "Branches are counted from the lowest at each wavevector.", "The phonons' mesh has 1,377 wavevectors, and a listed mode's share of the heat is that of all its equivalent wavevectors together. The modes nearest Γ also stand for the longer waves that the mesh misses, so their shares, and those of the lowest frequencies, depend on the mesh. The four-phonon rates are sampled at random, so the lifetime and share of a mode that is scattered mostly that way can be far off.", "Tunnelling between branches is in the conductivity, and is left out of the shares of the heat and of the medians.", "The grains' walls are taken to scatter every phonon. The values by axis within one grain have the bulk crystal's tunnelling.", "The heat capacity and the diffusivity too are the vibrations' alone.", "The supercells' electrons are smeared by 0.2 eV, which weakens any anomaly that comes from the Fermi surface.", "Wavevectors q are in the reciprocal axes of the conventional cell.", "The values leave out spin–orbit coupling.", "The remaining notes are on the crystal's structure and ground state.", "In r²SCAN+U, our DFT code puts Mo₂O₃, of which our lists have no measured sample, 0.2 eV per Mo below a mixture of Mo and MoO₂, with the metal at its fitted energy. VASP, whose U acts on other orbitals, puts it 0.1 eV above. So the energy of a reaction in which trivalent Mo changes its valence is unsure by a few tenths of an eV per Mo, which can bear on the energy above the hull.", "r²SCAN+U+rVV10 can choose the wrong magnetic order, or give one to a crystal that really has none."], "caution": "The crystal's structure or ground state is in some doubt; see the notes after the results.", "values": {"conductivity_W_per_m_K": 7.1, "conductivity_by_axis_W_per_m_K": {"a": 5.6, "b": 7.7, "c": 8.3}, "principal_conductivities_W_per_m_K": [5.4, 7.7, 8.3], "isotopically_pure_conductivity_W_per_m_K": 7.3, "conductivity_in_100_nm_grains_W_per_m_K": 5.3, "conductivity_by_axis_within_one_100_nm_grain_W_per_m_K": {"a": 3.4, "b": 6.2, "c": 6.6}, "frequency_below_which_heat_is_carried_in_100_nm_grains_cm-1": {"50%": 94, "90%": 244}, "percent_of_heat_by_the_lowest_three_branches_in_100_nm_grains": 36, "lattice_thermal_diffusivity_mm2_per_s": 3.1, "isochoric_heat_capacity_MJ_per_m3_K": 2.29, "heat_carriers": {"median_free_path_nm": 16, "median_speed_km_per_s": 2.4, "median_lifetime_ps": 5.1, "percent_of_heat_capacity_that_carries_half_the_heat": 3.7}, "frequency_below_which_heat_is_carried_cm-1": {"50%": 76, "90%": 221}, "percent_of_heat_by_frequency_cm-1": {"0 to 50": 32, "50 to 100": 31, "100 to 150": 14, "150 to 200": 10, "200 to 250": 6, "250 to 300": 1, "300 to 350": 0, "350 to 400": 2, "over 400": 5}, "percent_of_heat_by_branch": {"1": 13, "2": 24, "3": 11, "4": 6, "5": 7, "6": 6, "7 to 24": 33}, "modes_that_carry_the_most_heat": [{"branch": 2, "at": "q = (1/9, 0, 0)", "equivalent_wavevectors": 2, "frequency_cm-1": 12, "speed_km_per_s": 2.1, "lifetime_ps": 630, "percent_of_heat": 3.3}, {"branch": 1, "at": "q = (1/9, 0, 0)", "equivalent_wavevectors": 2, "frequency_cm-1": 11, "speed_km_per_s": 2.1, "lifetime_ps": 640, "percent_of_heat": 3.1}, {"branch": 2, "at": "q = (0, 0, 1/9)", "equivalent_wavevectors": 2, "frequency_cm-1": 17, "speed_km_per_s": 3.2, "lifetime_ps": 130, "percent_of_heat": 1.9}, {"branch": 2, "at": "q = (0, 1/17, 1/9)", "equivalent_wavevectors": 4, "frequency_cm-1": 23, "speed_km_per_s": 2.7, "lifetime_ps": 70, "percent_of_heat": 1.2}, {"branch": 3, "at": "q = (0, 1/17, 0)", "equivalent_wavevectors": 2, "frequency_cm-1": 29, "speed_km_per_s": 4.6, "lifetime_ps": 34, "percent_of_heat": 1.0}, {"branch": 1, "at": "q = (0, 1/17, 0)", "equivalent_wavevectors": 2, "frequency_cm-1": 11, "speed_km_per_s": 1.8, "lifetime_ps": 200, "percent_of_heat": 0.9}, {"branch": 2, "at": "q = (1/9, 1/17, 0)", "equivalent_wavevectors": 4, "frequency_cm-1": 24, "speed_km_per_s": 2.9, "lifetime_ps": 47, "percent_of_heat": 0.9}, {"branch": 1, "at": "q = (1/9, 1/17, 0)", "equivalent_wavevectors": 4, "frequency_cm-1": 18, "speed_km_per_s": 2.3, "lifetime_ps": 74, "percent_of_heat": 0.9}], "heat_capacity_weighted_anharmonic_linewidth_percent_of_frequency": 1.9, "cubic_forces_at_classical_thermal_displacements_percent_of_harmonic": 18, "four_phonon_percent_of_heat_carrying_phonons_scattering": 17, "tunnelling_percent_of_conductivity": 2}, "structure": {"cell": {"a": 6.972, "b": 3.18, "c": 5.63, "beta": 106.07}, "sites": [["Sn", "2e", 0, 0.2299, 0.25], ["Mo", "2f", 0.5, 0.7373, 0.25], ["O", "4g", 0.3407, 0.2366, 0.3658]], "relaxed_in": "r²SCAN+U+rVV10 (U = 2.7 eV on Mo)", "starting_structure": "a calculated one from the Alexandria database"}, "ground_state": {"method": "r²SCAN+U+rVV10", "program": "our DFT code", "energy_above_hull_meV_per_atom": 67, "magnetic_order": "antiferromagnetic"}, "notes_on_the_results": {"notes": ["The direction of the lowest principal value lies 3° from the normal to b and c.", "In r²SCAN+U+rVV10 the crystal has no gap, or one of under 0.1 eV. Heat that electrons carry, which is most of a good metal's, is left out, and so is their scattering of phonons. In our test, InAs, InSb and black phosphorus, whose calculated gaps are under 0.1 eV, came within 13% of their measured conductivities. Cu, TiC and θ-TaN came within 15% of the lattice's part in published calculations that have that scattering, but W was 4 times as high. Al was about 2 to 3.5 times as high as published even without it. TiN, HfN, TaC and NbC, which were checked for their high values, were 4 to 9 times as high as published lattice parts.", "The conductivity would be 24% higher without four-phonon scattering, and 2% lower in the relaxation-time approximation.", "Our own correction for the longest sound waves, which phono3py's mesh samples poorly, gives 7% of the conductivity.", "Tunnelling isn't calculated again for the mean values without four-phonon scattering, with one isotope of each element and in grains, but is held at 0.17 W/(m K).", "By the fitted force constants, the lowest optical mode at Γ is 39 cm⁻¹, moving the atoms mostly along b, with 100% of its kinetic energy on Sn; and the lowest mode of the waves that double the cell, at q = (1/2, 0, 1/2), is 30 cm⁻¹, moving the atoms mostly along b, with 100% of its kinetic energy on Sn. Under 40 cm⁻¹ the fit can be off by tens of cm⁻¹, and can hide a weak instability.", "A separate calculation of its harmonic spectrum, by frozen waves, found no imaginary mode at its own wavevectors.", "The remaining notes are on the crystal's structure and ground state.", "The crystal's relaxation began in space group P3m1 with 4 atoms in the primitive cell, and didn't keep that symmetry.", "The crystal comes out as a metal with its U, which suits insulators: a U favours moments, and an order of charges or orbitals that would open a gap can be missed.", "A U works against bonds between atoms of Mo or W, and favours moments in their place: in our tests with r²SCAN, it removed the pairs of MoO₂'s measured structure, and took the real La₂Mo₂O₇ from 9 to 67 meV per atom above the hull. Here such atoms have moments and lie near enough to bond, so those moments, the structure and any gap may be false, and the crystal may seem more stable than it is."]}, "run_times": {"this_property": ["Drawing of randomly displaced supercells: 2 s on 4 vCPUs (AMD EPYC).", "Our DFT code, r²SCAN+U+rVV10 single point, 90 runs (spin-polarised): from 55 s (48 atoms, 24 k-points) to 8.0 min (80 atoms, 60 k-points) on 16 vCPUs, summing to 6.5 h.", "phono3py and FourPhonon, phonon Boltzmann transport with three-phonon scattering and randomly sampled four-phonon processes, after a fit of force constants to given forces (8 atoms, 1,377 three-phonon q-points): 7.5 min on 16 vCPUs (Intel Xeon).", "Together these used 106 vCPU-hours."]}}